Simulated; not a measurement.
{"formula": "TmCo5P3", "space_group": "Pnma", "property": "altermagnetism and spin splitting", "method": {"name": "r²SCAN", "program": "our DFT code", "known_error": "Its classing of a given order agreed with a second analysis for all 137 antiferromagnets in our tests, so it is as sure as the calculated order and structure."}, "notes": ["The class leaves out the moments of the 4f electrons that are held in the core, and so holds only while those have no order of their own.", "The remaining notes are on the crystal's structure and ground state.", "Tm is calculated as trivalent, with its 4f electrons held in the core, so their moment and levels are left out. Its PAW file is pslibrary's, regenerated with an added f projector that was set by agreement with VASP.", "r²SCAN can give a metal moments that are too large, or that the real one lacks, and can choose the wrong order."], "caution": "The crystal's structure or ground state is in some doubt; see the notes after the results.", "structure": {"cell": {"a": 11.606, "b": 3.628, "c": 10.138}, "sites": [["Tm", "4c", 0.2021, 0.25, 0.0814], ["Co", "4c", 0.1758, 0.25, 0.779], ["Co", "4c", 0.1982, 0.25, 0.3829], ["Co", "4c", 0.4322, 0.25, 0.9669], ["Co", "4c", 0.4869, 0.25, 0.593], ["Co", "4c", 0.4922, 0.25, 0.2136], ["P", "4c", 0.1136, 0.25, 0.5808], ["P", "4c", 0.3673, 0.25, 0.7696], ["P", "4c", 0.3913, 0.25, 0.3984]], "relaxed_in": "r²SCAN", "starting_structure": "a calculated one from the Materials Project"}, "values": {"is_altermagnet_without_4f_moments": false, "largest_spin_moment_within_a_sphere_without_4f_moments_μB": 1.39, "best_other_order_less_best_altermagnet_meV_per_magnetic_atom": -1.5}, "ground_state": {"method": "r²SCAN", "program": "our DFT code", "energy_above_hull_meV_per_atom": 0, "magnetic_order_without_4f_moments": "antiferromagnetic", "kind_of_order_is_decided_in_this_method": false}, "notes_on_the_results": {"notes": ["In the calculated order, spins are parallel out to 2.55 Å, and opposed in all of the Co4–Co4 pairs at 2.63 Å and in none of the Co4–Co5 pairs at 2.68 Å. That leaves out the Co atoms with smaller moments. An element's sites are numbered as they come in the structure. The real crystal's pattern can be another.", "It isn't an altermagnet, since an inversion takes one spin's atoms to the other's, which makes the two spins' bands the same at every k-point. Of the orders that were searched, the best altermagnet lies within 4 meV per magnetic atom of it, which is too close to rank. That compares the best order of each sort on the structure and k-points of the search's rougher runs, and so leaves out what each gains by relaxing.", "The remaining notes are on the crystal's structure and ground state.", "The magnetic order is undecided, since the lowest states are too close to rank with confidence."]}}